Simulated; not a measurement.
{"formula": "La3SnSi", "space_group": "Cmmm", "property": "electric field gradients and quadrupole couplings", "method": {"name": "r²SCAN", "program": "dft", "known_error": "These runs use the DFT code's usual PAW data, as the ground state did."}, "notes": ["The gradients are for atoms at rest. Vzz is the tensor's principal value of largest size. A coupling is the size of eQVzz/h, for the isotope's tabulated quadrupole moment Q (Stone, IAEA, INDC(NDS)-0833, 2021). A site's number counts its element's sites in the structure's order.", "Spin–orbit coupling is left out, which can move the gradients at and beside Sn. In our tests it moved some heavy elements' by next to nothing, and Bi's in Bi₂Se₃ by over half.", "The gradients are those of the magnetic state, whose order, uneven filling of the orbitals or slight distortion can give a site a gradient or an asymmetry that the structure's symmetry forbids. Where it makes a site's atoms differ, the largest is given. An NQR line leaves out the hyperfine field of that order, which would split it."], "caution": "Some of these results are doubtful; see the notes after them.", "structure": {"cell": {"a": 11.371, "b": 12.159, "c": 4.517}, "sites": [["La", "4e", 0.25, 0.25, 0], ["La", "4h", 0.1861, 0, 0.5], ["La", "4j", 0, 0.3396, 0.5], ["Sn", "4i", 0, 0.1246, 0], ["Si", "4g", 0.3923, 0, 0]], "relaxed_in": "r²SCAN", "starting_structure": "a calculated one, made by putting other elements into a structure from the Materials Project or the Crystallography Open Database and relaxing it with the learned potential PET-OMat"}, "values": {"sites": {"La1": {"Vzz_1e21_V_per_m2": 11.7, "asymmetry": 0.89, "Vzz_axis": "along c", "isotope": "139La", "quadrupole_coupling_size_MHz": 58.1, "highest_NQR_line_MHz": 11.4}, "La2": {"Vzz_1e21_V_per_m2": 8.08, "asymmetry": 0.11, "Vzz_axis": "along b", "isotope": "139La", "quadrupole_coupling_size_MHz": 40.3, "highest_NQR_line_MHz": 8.61}, "La3": {"Vzz_1e21_V_per_m2": 14.0, "asymmetry": 0.17, "Vzz_axis": "along a", "isotope": "139La", "quadrupole_coupling_size_MHz": 69.5, "highest_NQR_line_MHz": 14.8}, "Sn": {"Vzz_1e21_V_per_m2": 14.8, "asymmetry": 0.79}, "Si": {"Vzz_1e21_V_per_m2": 2.62, "asymmetry": 0.3}}}, "ground_state": {"method": "r²SCAN", "program": "dft", "energy_above_hull_meV_per_atom": 57, "magnetic_order": "antiferromagnetic"}, "notes_on_the_results": {"notes": ["At Sn and Si, a coarser mesh of k-points may change the gradient by up to a quarter, or by 0.04 × 10²¹ V/m² where it is small.", "Where the asymmetry is near 1, Vzz's sign and axis say little.", "The remaining notes are on the crystal's structure and ground state.", "Only some starts reach its moments, and DFT often gives such a metal moments that the real one lacks, so this one's may not be real."]}, "run_times": {"this_property": ["r²SCAN single point with electric field gradients (10 atoms, 1,300 k-points, spin-polarised): 6.7 min on 16 vCPUs (Intel Xeon).", "r²SCAN single point with electric field gradients on a coarser k-mesh as a check (10 atoms, 640 k-points, spin-polarised): 4.6 min on 16 vCPUs (Intel Xeon).", "Together these used 3.0 vCPU-hours."]}}